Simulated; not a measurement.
{"formula": "GaGeAsS", "space_group": "P3m1", "property": "one free layer's structure and bands, and the energy to peel it off the crystal", "method": {"name": "r²SCAN+rVV10, with HSE06 for the gap that is marked so", "program": "dft", "known_error": "In our tests its exfoliation energies lay within the wide scatter of measurements for three crystals and 35% under the one measurement for a fourth, the gaps of 11 monolayers were on average a fifth narrower than tunnelling spectra give on a substrate (which itself narrows them), and the ionisation energies of three dichalcogenides were within 0.15 eV of the usual values on a substrate, so that with the narrow gaps their affinities came out 0.4 to 0.6 eV too large, while wide-gap BN's ionisation energy was 1.5 eV too small. Those tests were all without HSE06."}, "notes": ["The layer is polar, so its ionisation energies and affinities are for its lower face and then its upper one, by the heights in its structure.", "The layer's values leave out spin–orbit coupling.", "The layer was relaxed with about 14 Å of vacuum between its images, keeping its symmetry, and wasn't tested for distortions or unstable vibrations. Its cell is converged to about 0.3% by its stress, with any steps made between relaxations in fixed cells.", "The space group and the ground state are the bulk crystal's, as are the sizes of the errors in the later notes, though their warnings about the method hold for the layer too.", "The remaining notes are on the crystal's structure and ground state.", "The gap in r²SCAN+rVV10 is typically 20 to 30% too narrow, by our tests."], "caution": "Some of these results are doubtful; see the notes after them.", "structure": {"free_layer": {"layer_group_in_its_standard_setting": "p3m1", "cell": {"a": 3.69, "b": 3.69, "gamma": 120.0}, "columns": ["element", "x", "y", "height_Å"], "atoms": [["Ga", 0.0, 0.0, -1.282], ["Ge", 0.0, 0.0, 1.142], ["As", 0.6667, 0.3333, 2.289], ["S", 0.3333, 0.6667, -2.289]], "relaxed_in": "r²SCAN+rVV10"}, "bulk_crystal": {"cell": {"a": 3.701, "c": 7.781}, "sites": [["Ga", "1a", 0, 0, 0], ["Ge", "1a", 0, 0, 0.3117], ["As", "1b", "1/3", "2/3", 0.4587], ["S", "1c", "2/3", "1/3", 0.8719]], "relaxed_in": "r²SCAN+rVV10", "starting_structure": "a calculated one from the Alexandria database"}}, "values": {"exfoliation_energy_meV_per_Å2": 15.6, "exfoliation_energy_meV_per_atom": 46, "exfoliation_energy_from_a_better_stacking_meV_per_Å2": 16.3, "layer_band_gap_eV": 1.87, "layer_gap_is_direct": null, "layer_least_direct_gap_eV": 1.92, "layer_least_direct_gap_at": "Γ", "layer_band_gap_hse06_eV": 2.27, "layer_ionisation_energy_eV": [5.49, 5.68], "layer_electron_affinity_eV": [3.63, 3.82], "layer_step_in_vacuum_level_eV": 0.19, "layer_magnetic_order": "none", "layer_thickness_between_outermost_nuclei_Å": 4.58, "layer_strain_when_freed_percent": -0.3, "layer_spacing_in_the_crystal_Å": 7.78, "shortest_contact_between_layers_Å": 3.86}, "ground_state": {"method": "r²SCAN+rVV10", "program": "dft", "energy_above_hull_meV_per_atom": 42, "magnetic_order": "none"}, "notes_on_the_results": {"notes": ["By an estimate from runs of rigid layers, the crystal would gain 0.7 meV/Å² by sliding its layers to another stacking.", "The layer's gap comes out indirect, with its valence top at Γ and its conduction bottom at M, but by under 0.1 eV, too little for the method to settle.", "In HSE06, by the DFT code, at the same positions and without spin–orbit coupling or a dipole correction, the layer's gap is 2.27 eV, direct or nearly so. The crystal's gap in HSE06 is 1.53 eV.", "The shortest contact between the crystal's layers is As–S, which may be partly a chemical bond, unlike those in the van der Waals crystals of our tests."]}, "run_times": {"this_property": ["r²SCAN+rVV10 single point, 6 runs (4 atoms): from 6 s to 11 s (both of those: 144 k-points) on 4 vCPUs (AMD EPYC), summing to 48 s.", "r²SCAN+rVV10 relaxation in a fixed cell, 3 runs (4 atoms, 36 k-points, cell with vacuum): from 8 s (4 steps) to 12 s (5 steps) on 4 vCPUs (AMD EPYC), summing to 31 s.", "r²SCAN+rVV10 single point with band energies, 2 runs (4 atoms, 36 k-points, cell with vacuum): 9 s (bands at 16 k-points) and 15 s (bands at 38 k-points) on 4 vCPUs (AMD EPYC).", "HSE06 single point with band energies, 2 runs (4 atoms): 17 s (36 k-points, bands at 2 k-points, cell with vacuum) and 24 s (243 k-points, bands at 4 k-points) on 16 vCPUs (AMD EPYC).", "Together these used 18 vCPU-minutes."]}}